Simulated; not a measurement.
{"formula": "RaPbZrTiO6", "space_group": "P4mm", "property": "spin–orbit splittings at the band edges", "method": {"name": "r²SCAN with spin–orbit coupling", "program": "dft", "known_error": "In our tests on 11 semiconductors with no atom heavier than tellurium, r²SCAN's split-off energies were typically 5% under the measured ones (in Carrier and Wei, arXiv:cond-mat/0403409), while its gaps are usually too narrow, and its spin splittings have had only one test against measurement (Sakano et al., arXiv:1205.3005)."}, "notes": ["The bands, and so the gap, were made self-consistent with spin–orbit coupling, with no atom moved.", "Coordinates of k are in the reciprocal axes of the conventional cell.", "The remaining notes are on the crystal's structure and ground state.", "Nearly all the compounds of Ra from which the hull is built are copies of like elements' compounds, so a missing competing phase is likelier than usual.", "The gap in r²SCAN is typically 20 to 30% too narrow, by our tests."], "values": {"r²SCAN_gap_without_the_coupling_eV": 1.86, "r²SCAN_gap_with_the_coupling_eV": 1.82, "valence_top_at": "A", "conduction_bottom_at": "near k = (0, 0, 0.04)", "valence_spin_splitting_meV": 0, "valence_spin_splitting_coefficient_α_eV_Å": "under 0.05", "conduction_spin_splitting_meV": 0, "conduction_spin_splitting_coefficient_α_eV_Å": "under 0.05"}, "structure": {"cell": {"a": 4.028, "c": 8.842}, "sites": [["Ra", "1a", 0, 0, 0], ["Pb", "1a", 0, 0, 0.4572], ["Zr", "1b", 0.5, 0.5, 0.7254], ["Ti", "1b", 0.5, 0.5, 0.2575], ["O", "1b", 0.5, 0.5, 0.0564], ["O", "1b", 0.5, 0.5, 0.5022], ["O", "2c", 0.5, 0, 0.2805], ["O", "2c", 0.5, 0, 0.7787]], "relaxed_in": "r²SCAN", "starting_structure": "a guess, made by putting other elements into another crystal's structure, with its cell estimated from like compounds, by learned potentials and a fit to DFT's volumes"}, "ground_state": {"method": "r²SCAN", "program": "dft", "energy_above_hull_meV_per_atom": 39, "magnetic_order": "none"}, "notes_on_the_results": {"notes": ["Without the coupling, neither edge is a threefold level that lies clear of the other bands, so no split-off energy is given.", "Spins at the valence edge: the band's two branches lie within 1 meV of each other. Near A they have no splitting that is linear in k, or one with a coefficient under 0.05 eV Å.", "Spins at the conduction edge: the band's two branches lie within 1 meV of each other. Near Γ they have no splitting that is linear in k, or one with a coefficient under 0.05 eV Å. The fit gives about 0.005, which is too small to be resolved here."]}, "run_times": {"this_property": ["r²SCAN+SOC single point with band energies (10 atoms, 64 k-points, with a search for the band edges over many further k-points): 2.3 min on 16 vCPUs (Intel Xeon)."]}}